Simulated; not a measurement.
{"formula": "Ho2RhGe2", "space_group": "C2/m", "property": "plasma frequency and Fermi velocity", "method": {"name": "r²SCAN", "program": "Our DFT code and BoltzTraP2 26.3.1", "known_error": "In our tests on 28 metals, its plasma frequencies missed the measured ones by 13% in the median and were mostly too high, most of all in the magnets Fe and FeSn, at 1.7 and 2.6 times the measured."}, "notes": ["BoltzTraP2 interpolated the bands from 796 irreducible k-points. The sums over the Fermi surface are at 300 K, without spin–orbit coupling. The plasma frequency is Drude's, unscreened. All electrons are taken to have one mean free path λ, which isn't calculated. Correlations that make electrons heavier are left out.", "The remaining notes are on the crystal's structure and ground state.", "Ho is calculated as trivalent, with its 4f electrons held in the core, so their moment and levels are left out. Its PAW file is pslibrary's, regenerated with an added f projector that was set by agreement with VASP."], "values": {"plasma_frequency_eV": 2.87, "rms_fermi_velocity_1e5_m_per_s": 4.02, "resistivity_times_mean_free_path_1e-16_ohm_m2": 26.3, "lowest_plasma_frequency_eV": 2.28, "highest_plasma_frequency_eV": 3.51, "resistivity_times_mean_free_path_along_best_axis_1e-16_ohm_m2": 20.4, "resistivity_times_mean_free_path_along_worst_axis_1e-16_ohm_m2": 35.2}, "structure": {"cell": {"a": 10.405, "b": 4.264, "c": 10.217, "beta": 117.02}, "sites": [["Ho", "4i", 0.0102, 0, 0.3315], ["Ho", "4i", 0.1885, 0, 0.1169], ["Rh", "4i", 0.272, 0, 0.6586], ["Ge", "4i", 0.3563, 0, 0.4419], ["Ge", "4i", 0.4793, 0, 0.1157]], "relaxed_in": "r²SCAN", "starting_structure": "a calculated one from the Materials Project"}, "ground_state": {"method": "r²SCAN", "program": "our DFT code", "energy_above_hull_meV_per_atom": 0, "magnetic_order_without_4f_moments": "none"}, "notes_on_the_results": {"notes": ["The plasma frequency is 3.51 eV along b, 2.67 at 17° from a and 2.28 at 17° from the normal to the ab plane, with a root mean square of 2.87. On their own k-mesh, these sums have 0.39 states per eV and atom at the Fermi level.", "The resistivity times λ is 20.4 × 10⁻¹⁶ Ω m² along b, 27.3 at 9° from [10−1] and 35.2 at 10° from [101], with a harmonic mean of 26.3."]}, "run_times": {"this_property": ["Our DFT code, r²SCAN single point with band energies, 5 runs (10 atoms, 240 k-points): from 16 s (bands at 128 k-points) to 27 s (bands at 796 k-points) on 16 vCPUs (AMD EPYC), summing to 93 s.", "BoltzTraP2, band interpolation and Boltzmann transport, 3 runs (10 atoms): from 4 s (6 bands, 128 irreducible k-points) to 5 s (7 bands, 796 irreducible k-points) on 4 vCPUs (AMD EPYC), summing to 13 s.", "Together these used 26 vCPU-minutes."]}}